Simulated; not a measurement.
{"formula": "Sc4CO2N", "space_group": "I4/mmm", "property": "optical response and colour of a metal", "method": {"name": "r²SCAN", "program": "dft", "known_error": "In our tests on 21 metals, its reflectance near 633 nm missed the measured one by 4 percentage points in the median, but by 19 to 28 in copper, TiN and AuAl₂, and in an earlier test by 38 in VN."}, "notes": ["The spectrum is that of independent particles, without local fields or spin–orbit coupling. The free electrons' damping isn't calculated, but taken as 0.1 eV. The transitions between bands are smeared by 0.1 eV, and their lifetimes, which would smooth peaks and dips, are left out.", "A reflectance is a flat surface's at normal incidence, and the colour is that of its mirror reflection in daylight. They and ε are means over polarisations. The film is free-standing and has that mean ε, and the sunlight is AM1.5G. The sphere is far smaller than the wavelength, and a value for a range is a mean over photon energy.", "The lowest plasmon is taken as the first energy at which ε₁ rises through zero with an ε₂ under 2, or under 5 if that zero is sharp. The strongest peak of energy loss can lie far higher. Over 8 eV ε₁ often grazes zero, so the plasmon can be many eV wide, and another zero could have counted. Its energy hasn't been tested against measurement."], "values": {"unscreened_plasma_energy_of_free_electrons_eV": 4.27, "polarisation_of_plasmon_and_onset": "none, as they are those of the mean ε", "lowest_plasmon_eV": 13.3, "interband_onset_eV": null, "reflectance_percent": {"450 nm": 26, "550 nm": 24, "633 nm": 22, "650 nm": 21}, "permittivity_at_633_nm": {"ε1": 4.1, "ε2": 4.5}, "interband_ε2": {"0.5 eV": 3.6, "0.75 eV": 5.0, "1 eV": 4.6, "1.25 eV": 3.8, "1.5 eV": 2.5, "2 eV": 4.3, "3 eV": 5.4, "5 eV": 5.7}, "colour_CIELAB": {"L*": 56, "a*": -1, "b*": -2, "C*": 3}, "sunlight_absorbed_by_an_opaque_piece_percent": 60, "daylight_through_a_10_nm_film_percent": 59, "width_of_hyperbolic_range_eV": 0.0, "absorption_of_a_small_sphere_in_water_um2_per_um3": {"400 to 700 nm": 16, "700 to 1350 nm": 20}, "mean_interband_ε2_from_800_to_2500_nm": 4.0}, "structure": {"cell": {"a": 4.522, "c": 8.97}, "sites": [["Sc", "4c", 0, 0.5, 0], ["Sc", "4e", 0, 0, 0.25], ["C", "2a", 0, 0, 0], ["O", "4d", 0, 0.5, 0.25], ["N", "2b", 0, 0, 0.5]], "relaxed_in": "r²SCAN", "starting_structure": "a calculated one from the Alexandria database"}, "ground_state": {"method": "r²SCAN", "program": "dft", "energy_above_hull_meV_per_atom": 25, "magnetic_order": "none"}, "notes_on_the_results": {"notes": ["The free electrons' plasma energy is 4.27 eV (4.3 across c and 4.2 along c). The mean ε₁ first rises through zero at 1.53 eV, but with an ε₂ of 2.9 that is too damped to count as a plasmon. With such a loss a zero counts only if its width is under a fifth of its energy, and this one's width is 0.35 eV. The lowest zero that is sharp, or has little loss, is the plasmon at 13.30 eV.", "Up to 8 eV, the mean ε₂ of the transitions between bands has local peaks of 5.6 at 0.8 eV, 5.6 at 2.7 eV and 7.1 at 6.4 eV. It is already over 1 at 0.3 eV, the lowest energy that is looked at, so no onset is given. A clear window, in which it stays under 1 just above the plasmon, is looked for only where the plasmon lies under 5 eV.", "At 633 nm, depending on the polarisation, it reflects 25% across c and 18% along c, a contrast of 7 points.", "Between 0.5 and 5 eV, a small sphere of it in water absorbs with its most prominent peak at 1.36 eV, where its cross-section for each volume is 39 μm² per μm³ and ε is −2.9 + 3.1i. The sphere's plasmon needs ε₁ near −3.5 and a small ε₂.", "From 6.66 eV to 8 eV, the highest that is looked at, ε₁ is negative for one polarisation and positive for another. But to count as hyperbolic it has to be larger in size than ε₂ in both, and no such range is 0.05 eV wide. Within that stretch it comes nearest at 7.99 eV, where ε is 3.5 + 6.2i across c and −0.72 + 4.1i along c."]}, "run_times": {"this_property": ["r²SCAN single point with independent-particle optics (8 atoms, 800 k-points, 400-point k-mesh for the optics, 86 bands, k·p interpolation between the k-points): 40 s on 4 vCPUs (AMD EPYC)."]}}